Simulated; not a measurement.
{"formula": "Mg2Be3(PO4)3(OH)·6H2O", "space_group": "P6_3", "property": "relaxed structure and formation energy", "method": {"name": "r²SCAN", "program": "dft", "known_error": "On oxides and halides in our tests, it missed measured formation enthalpies by 0.07 eV per atom and volumes by 1% on average. Its competing phases and elements may have used any of our builds. Put on one zero, their energies agreed within 0.13 meV per atom in nine of ten, but about one magnetic run in fifty ended in another state."}, "notes": ["A learned potential took the relaxation's first steps, and DFT finished it. No distortion of lower symmetry was looked for, except any that an order of spins or orbitals brings, so the crystal may be unstable against one.", "The hull is built from a list of measured and predicted phases of these elements, in the same method. Most of those were relaxed by a learned potential and then loosely by DFT, which in a few left the potential's cell as it was.", "The formation energy leaves out zero-point energy, which matters with so much hydrogen.", "A label such as Mg1 counts that element's sites, in the structure's order.", "The gap in r²SCAN is typically 20 to 30% too narrow, by our tests."], "values": {"formation_energy_eV_per_atom": -1.963, "energy_above_hull_meV_per_atom": 0, "cohesive_energy_eV_per_atom": 4.7, "band_gap_eV": 6.23, "gap_is_direct": true, "least_direct_gap_eV": 6.23, "density_g_per_cm3": 2.34, "volume_Å3_per_atom": 8.62, "magnetic_order": "none", "dimensions_of_bonding": 3, "is_polar": true, "nearest_neighbours_Å": {"H–O": 0.97, "P–O": 1.53, "Be–O": 1.59, "Mg–O": 2.07}, "neighbours": {"Mg1 and Mg2": "6 O at 2.07 to 2.12 Å", "Be": "4 O at 1.59 to 1.74 Å [BeO₄ tetrahedron]", "H1": "1 O at 0.97 Å, facing 3 O at 2.44 Å (O–H···O 123°)", "H2 and H5": "1 O at 0.98 Å, facing 1 O at 1.81 Å (O–H···O 147 to 175°)", "H3": "1 O at 0.99 Å, facing 1 O at 1.70 Å (O–H···O 168°)", "H4": "1 O at 0.97 Å, facing 1 O at 2.12 Å (O–H···O 141°)", "P": "4 O (1 at 1.53, 2 at 1.54 and 1 at 1.55 Å)", "O1": "1 H at 0.97 Å and 3 Be at 1.74 Å", "O2, O3 and O4": "1 P at 1.54 to 1.55 Å and 1 Be at 1.59 to 1.62 Å", "O5 and O6": "2 H at 0.97 to 0.99 Å (105 to 109° apart) and 1 Mg at 2.07 to 2.09 Å", "O7": "1 P at 1.53 Å and 2 Mg at 2.08 and 2.12 Å"}, "shortest_distances_of_other_pairs_Å": {"Mg–Mg": 2.86, "Be–Be": 2.92}, "lowest_mixture_of_other_formulas": [{"formula": "Be2(PO4)(OH)·2H2O", "space_group": "P2_1/c", "share_of_atoms": 0.562, "formation_energy_eV_per_atom": -1.927, "structure_is_by_analogy": true}, {"formula": "Mg5(HPO4)2(PO4)2·4H2O", "space_group": "C2/c", "share_of_atoms": 0.244, "formation_energy_eV_per_atom": -2.15, "structure_is_by_analogy": true}, {"formula": "Mg3(PO4)2·8H2O", "space_group": "C2/c", "share_of_atoms": 0.116, "formation_energy_eV_per_atom": -1.695, "structure_is_from": "the Materials Project"}, {"formula": "Mg3(PO4)2·4H2O", "space_group": "P2_1/c", "share_of_atoms": 0.078, "formation_energy_eV_per_atom": -1.999, "structure_is_by_analogy": true}], "energy_above_that_mixture_meV_per_atom": -3}, "structure": {"cell": {"a": 9.918, "c": 8.091}, "sites": [["Mg", "2b", "1/3", "2/3", 0.0008], ["Mg", "2b", "1/3", "2/3", 0.3543], ["Be", "6c", 0.0783, 0.1949, 0.8261], ["H", "2a", 0, 0, 0.5], ["H", "6c", 0.0708, 0.4647, 0.8861], ["H", "6c", 0.0789, 0.6233, 0.8307], ["H", "6c", 0.1182, 0.3973, 0.5125], ["H", "6c", 0.1603, 0.5366, 0.6291], ["P", "6c", 0.1255, 0.3146, 0.1494], ["O", "2a", 0, 0, 0.3802], ["O", "6c", 0.0044, 0.7395, 0.7815], ["O", "6c", 0.0115, 0.7997, 0.1653], ["O", "6c", 0.0559, 0.2896, 0.9741], ["O", "6c", 0.1401, 0.5703, 0.8447], ["O", "6c", 0.1642, 0.5097, 0.5135], ["O", "6c", 0.242, 0.4873, 0.1741]], "relaxed_in": "r²SCAN", "before_relaxation": {"source": "a calculated one from the Materials Project", "space_group": "P6_3", "cell": {"a": 10.035, "c": 8.214}, "sites": [["Mg", "2b", "1/3", "2/3", 0], ["Mg", "2b", "1/3", "2/3", 0.3512], ["Be", "6c", 0.0796, 0.1956, 0.8255], ["H", "2a", 0, 0, 0.4961], ["H", "6c", 0.0711, 0.4646, 0.8894], ["H", "6c", 0.0787, 0.6234, 0.834], ["H", "6c", 0.1236, 0.4007, 0.5175], ["H", "6c", 0.1614, 0.5433, 0.626], ["P", "6c", 0.1271, 0.315, 0.1501], ["O", "2a", 0, 0, 0.3767], ["O", "6c", 0.004, 0.7394, 0.7796], ["O", "6c", 0.011, 0.7958, 0.1687], ["O", "6c", 0.0594, 0.2889, 0.9748], ["O", "6c", 0.1395, 0.5696, 0.8463], ["O", "6c", 0.1655, 0.5122, 0.5124], ["O", "6c", 0.241, 0.4878, 0.1735]]}}, "notes_on_the_results": {"notes": ["Through its 6 O, each Mg shares a face with 1 Mg, and corners with 3 P. Through its 4 O, Be shares corners with 2 Be (Be–O–Be 114°) and 3 P. Through its 4 O, P shares corners with 2 Mg and 3 Be.", "The formation energy is relative to hcp Mg, hcp Be, H₂ molecules, black P (measured enthalpies usually start from red P or else from white P, which lies higher) and O₂ molecules.", "Learned potentials relaxed some other structures of this formula and put them higher, and DFT didn't calculate them. The nearest is in space group P2_1, and is estimated to lie about 200 meV per atom higher.", "The relaxed crystal is itself among the listed phases, one from the Materials Project, and the Materials Project or the COD lists a sample in its space group.", "No moments survive from a start with parallel spins.", "The band gap is direct, at Γ."]}, "run_times": {"relaxation_and_ground_state": ["The learned potential PET-MAD, first guess at the structure, which DFT may not use (80 atoms): 24 s on 4 vCPUs (AMD EPYC).", "r²SCAN single point, 2 runs (80 atoms): 18 s (80 k-points) and 23 s (3×3×3 k-mesh, spin-polarised) on 16 vCPUs (AMD EPYC).", "r²SCAN relaxation (80 atoms, 3×3×3 k-mesh, 4 steps): 17 s on 16 vCPUs (AMD EPYC).", "r²SCAN single point with band energies, 2 runs (80 atoms, 3×3×3 k-mesh): 14 s (bands at 3 k-points) and 41 s (bands at 47 k-points) on 16 vCPUs (AMD EPYC).", "Together these used 32 vCPU-minutes."]}}